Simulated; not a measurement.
{"material": "amorphous Hf₁O₁.₂₂N₀.₅₂ on GaN", "family": "amorphous insulators on GaN and silicon carbide", "design": {"channel": "GaN", "host": "Hf", "guest": null, "share": 0.4, "nitrogen": 0.3}, "what": "one periodic stack of amorphous Hf₁O₁.₂₂N₀.₅₂ and GaN(0001), with two interfaces", "formula": "Ga120Hf40H18N144O53", "method": "Quenched from the melt with the learned potential PET-MAD, and partly relaxed in r²SCAN with the channel's inner planes held. The barriers use this stack's line-up, HSE06 edges for the channel, and dielectric-dependent PBE0 edges for the vibrating glass. The channel is two mirrored halves, whose backs are capped with hydrogen and face each other across a gap.", "check_against_measurements": {"summary": "Barriers for holes were compared with 18 photoemission values from three groups, mostly of simple oxides on GaN. A change of insulator within one group's values was 0.63 eV off, against 1.03 eV for predicting no change, but among the metal oxides alone it was hardly better than predicting no change. Barriers for electrons failed the same check (1.6 eV off, no better than no change), and oxynitrides, the interface's own dipole and the other properties are unchecked.", "properties": {"barrier for holes": {"bar": "missed, with an error in a change of 0.63 eV, where 0.5 was allowed and predicting no change gives 1.03", "least_change_taken_as_resolved": "0.65 eV"}}, "failed": {"barrier for electrons": "an error in a change of 1.63 eV, against a bar of 0.50 and 1.60 for predicting no change"}}, "caveats": ["The hybrid's gaps of these glasses can miss those of real films by about 2 eV either way. Silica's is 9.9 eV against a measured 8.9 (Afanas'ev and Stesmans, 2000), and MgO's barriers on GaN are 2.3 eV for holes and 0.1 for electrons, against a measured 1.2 and 2.8 (Supardan and colleagues, 2019)."], "caution": "Some of these results are doubtful; see the notes after them.", "against_photoemission": "This very pair wasn't compared. In the check's HfO₂ on GaN, the barrier for holes is 0.31 eV above the median of 2 series of measurements (whose values span 1.3 eV). Nitrogen moves the valence edge, and this design may miss by another amount.", "quench_ps": 13.8, "barriers_ev": {"electrons": 1.055, "holes": 0.099}, "r2scan_gap_at_one_k_point_ev": 1.831, "largest_force_left_ev_angstrom": 0.11, "structure_from_learned_potential": {"lattice_angstrom": [[9.567, 5.524, 0.0], [-9.567, 5.524, 0.0], [0.0, 0.0, 44.416]], "sites_fractional": [["Ga", 0.9922, 0.4978, 0.6325], ["Ga", 0.1572, 0.8329, 0.6314], ["Ga", 0.9886, 0.9986, 0.6306], ["Ga", 0.1605, 0.3359, 0.6318], ["Ga", 0.3299, 0.6694, 0.6335], ["Ga", 0.3173, 0.1614, 0.6343], ["Ga", 0.4933, 0.4975, 0.6315], ["Ga", 0.6569, 0.8278, 0.6272], ["Ga", 0.4952, 0.0014, 0.6313], ["Ga", 0.6605, 0.3307, 0.632], ["Ga", 0.8246, 0.6624, 0.6317], ["Ga", 0.8261, 0.1656, 0.6295], ["N", 0.1597, 0.6658, 0.6187], ["N", 0.3243, 0.9997, 0.6183], ["N", 0.1563, 0.1664, 0.6175], ["N", 0.3287, 0.5027, 0.6175], ["N", 0.4914, 0.8333, 0.6163], ["N", 0.4895, 0.326, 0.6187], ["N", 0.6605, 0.6611, 0.6161], ["N", 0.8247, 0.9985, 0.6158], ["N", 0.6599, 0.1663, 0.6167], ["N", 0.8276, 0.4975, 0.6173], ["N", 0.9913, 0.8315, 0.6178], ["N", 0.994, 0.3339, 0.6174], ["Ga", 0.1661, 0.6664, 0.5738], ["Ga", 0.3322, 0.0006, 0.5737], ["Ga", 0.1661, 0.1671, 0.5734], ["Ga", 0.333, 0.5008, 0.5735], ["Ga", 0.4979, 0.8331, 0.5727], ["Ga", 0.4984, 0.3318, 0.574], ["Ga", 0.6662, 0.6651, 0.5725], ["Ga", 0.8329, 0.0002, 0.5723], ["Ga", 0.6655, 0.1667, 0.5729], ["Ga", 0.8329, 0.4995, 0.5733], ["Ga", 0.9989, 0.8328, 0.5732], ["Ga", 0.9999, 0.3339, 0.5732], ["N", 0.0, 0.5, 0.5588], ["N", 0.1667, 0.8333, 0.5588], ["N", 0.0, 0.0, 0.5588], ["N", 0.1667, 0.3333, 0.5588], ["N", 0.3333, 0.6667, 0.5588], ["N", 0.3333, 0.1667, 0.5588], ["N", 0.5, 0.5, 0.5588], ["N", 0.6667, 0.8333, 0.5588], ["N", 0.5, 0.0, 0.5588], ["N", 0.6667, 0.3333, 0.5588], ["N", 0.8333, 0.6667, 0.5588], ["N", 0.8333, 0.1667, 0.5588], ["Ga", 0.0, 0.5, 0.5148], ["Ga", 0.1667, 0.8333, 0.5148], ["Ga", 0.0, 0.0, 0.5148], ["Ga", 0.1667, 0.3333, 0.5148], ["Ga", 0.3333, 0.6667, 0.5148], ["Ga", 0.3333, 0.1667, 0.5148], ["Ga", 0.5, 0.5, 0.5148], ["Ga", 0.6667, 0.8333, 0.5148], ["Ga", 0.5, 0.0, 0.5148], ["Ga", 0.6667, 0.3333, 0.5148], ["Ga", 0.8333, 0.6667, 0.5148], ["Ga", 0.8333, 0.1667, 0.5148], ["N", 0.1667, 0.6667, 0.5003], ["N", 0.3333, 1.0, 0.5003], ["N", 0.1667, 0.1667, 0.5003], ["N", 0.3333, 0.5, 0.5003], ["N", 0.5, 0.8333, 0.5003], ["N", 0.5, 0.3333, 0.5003], ["N", 0.6667, 0.6667, 0.5003], ["N", 0.8333, 1.0, 0.5003], ["N", 0.6667, 0.1667, 0.5003], ["N", 0.8333, 0.5, 0.5003], ["N", 0.0, 0.8333, 0.5003], ["N", 1.0, 0.3333, 0.5003], ["Ga", 0.1667, 0.6667, 0.4563], ["Ga", 0.3333, 1.0, 0.4563], ["Ga", 0.1667, 0.1667, 0.4563], ["Ga", 0.3333, 0.5, 0.4563], ["Ga", 0.5, 0.8333, 0.4563], ["Ga", 0.5, 0.3333, 0.4563], ["Ga", 0.6667, 0.6667, 0.4563], ["Ga", 0.8333, 1.0, 0.4563], ["Ga", 0.6667, 0.1667, 0.4563], ["Ga", 0.8333, 0.5, 0.4563], ["Ga", 0.0, 0.8333, 0.4563], ["Ga", 1.0, 0.3333, 0.4563], ["N", 0.0, 0.5, 0.4419], ["N", 0.1667, 0.8333, 0.4419], ["N", 0.0, 0.0, 0.4419], ["N", 0.1667, 0.3333, 0.4419], ["N", 0.3333, 0.6667, 0.4419], ["N", 0.3333, 0.1667, 0.4419], ["N", 0.5, 0.5, 0.4419], ["N", 0.6667, 0.8333, 0.4419], ["N", 0.5, 0.0, 0.4419], ["N", 0.6667, 0.3333, 0.4419], ["N", 0.8333, 0.6667, 0.4419], ["N", 0.8333, 0.1667, 0.4419], ["Ga", 0.0, 0.5, 0.3978], ["Ga", 0.1667, 0.8333, 0.3978], ["Ga", 0.0, 0.0, 0.3978], ["Ga", 0.1667, 0.3333, 0.3978], ["Ga", 0.3333, 0.6667, 0.3978], ["Ga", 0.3333, 0.1667, 0.3978], ["Ga", 0.5, 0.5, 0.3978], ["Ga", 0.6667, 0.8333, 0.3978], ["Ga", 0.5, 0.0, 0.3978], ["Ga", 0.6667, 0.3333, 0.3978], ["Ga", 0.8333, 0.6667, 0.3978], ["Ga", 0.8333, 0.1667, 0.3978], ["N", 0.1667, 0.6667, 0.3834], ["N", 0.3333, 1.0, 0.3834], ["N", 0.1667, 0.1667, 0.3834], ["N", 0.3333, 0.5, 0.3834], ["N", 0.5, 0.8333, 0.3834], ["N", 0.5, 0.3333, 0.3834], ["N", 0.6667, 0.6667, 0.3834], ["N", 0.8333, 1.0, 0.3834], ["N", 0.6667, 0.1667, 0.3834], ["N", 0.8333, 0.5, 0.3834], ["N", 0.0, 0.8333, 0.3834], ["N", 1.0, 0.3333, 0.3834], ["H", 0.3333, 1.0, 0.3604], ["H", 0.1667, 0.1667, 0.3604], ["H", 0.3333, 0.5, 0.3604], ["H", 0.5, 0.8333, 0.3604], ["H", 0.6667, 0.6667, 0.3604], ["H", 0.6667, 0.1667, 0.3604], ["H", 0.8333, 0.5, 0.3604], ["H", 0.0, 0.8333, 0.3604], ["H", 1.0, 0.3333, 0.3604], ["Ga", 0.0017, 0.5047, 0.9995], ["Ga", 0.1716, 0.8389, 0.9998], ["Ga", 0.0011, 0.003, 0.0006], ["Ga", 0.1683, 0.3368, 0.9998], ["Ga", 0.3335, 0.6689, 0.0011], ["Ga", 0.3371, 0.1718, 0.9999], ["Ga", 0.502, 0.5019, 0.0019], ["Ga", 0.6666, 0.8341, 0.001], ["Ga", 0.5022, 0.0037, 0.9997], ["Ga", 0.6679, 0.3366, 0.9996], ["Ga", 0.8398, 0.6733, 0.0015], ["Ga", 0.834, 0.168, 0.0015], ["N", 0.1673, 0.6701, 0.0144], ["N", 0.3364, 0.0036, 0.0146], ["N", 0.1677, 0.1703, 0.0135], ["N", 0.3332, 0.5021, 0.0148], ["N", 0.4996, 0.8359, 0.0141], ["N", 0.5022, 0.3351, 0.0154], ["N", 0.6708, 0.6703, 0.0152], ["N", 0.8351, 0.0029, 0.0149], ["N", 0.6686, 0.1694, 0.0143], ["N", 0.8361, 0.5036, 0.0144], ["N", 0.0054, 0.8391, 0.0147], ["N", 0.0009, 0.3363, 0.0137], ["Ga", 0.1665, 0.6671, 0.0585], ["Ga", 0.3339, 0.0005, 0.0584], ["Ga", 0.1672, 0.1673, 0.0582], ["Ga", 0.3332, 0.5001, 0.0588], ["Ga", 0.4999, 0.834, 0.0585], ["Ga", 0.5003, 0.333, 0.0588], ["Ga", 0.6674, 0.6672, 0.0589], ["Ga", 0.8338, 0.0004, 0.0588], ["Ga", 0.6666, 0.167, 0.0585], ["Ga", 0.8337, 0.5001, 0.0584], ["Ga", 0.001, 0.8341, 0.0587], ["Ga", 0.0005, 0.3341, 0.0583], ["N", 0.0, 0.5, 0.0729], ["N", 0.1667, 0.8333, 0.0729], ["N", 0.0, 0.0, 0.0729], ["N", 0.1667, 0.3333, 0.0729], ["N", 0.3333, 0.6667, 0.0729], ["N", 0.3333, 0.1667, 0.0729], ["N", 0.5, 0.5, 0.0729], ["N", 0.6667, 0.8333, 0.0729], ["N", 0.5, 0.0, 0.0729], ["N", 0.6667, 0.3333, 0.0729], ["N", 0.8333, 0.6667, 0.0729], ["N", 0.8333, 0.1667, 0.0729], ["Ga", 0.0, 0.5, 0.1169], ["Ga", 0.1667, 0.8333, 0.1169], ["Ga", 0.0, 0.0, 0.1169], ["Ga", 0.1667, 0.3333, 0.1169], ["Ga", 0.3333, 0.6667, 0.1169], ["Ga", 0.3333, 0.1667, 0.1169], ["Ga", 0.5, 0.5, 0.1169], ["Ga", 0.6667, 0.8333, 0.1169], ["Ga", 0.5, 0.0, 0.1169], ["Ga", 0.6667, 0.3333, 0.1169], ["Ga", 0.8333, 0.6667, 0.1169], ["Ga", 0.8333, 0.1667, 0.1169], ["N", 0.1667, 0.6667, 0.1314], ["N", 0.3333, 1.0, 0.1314], ["N", 0.1667, 0.1667, 0.1314], ["N", 0.3333, 0.5, 0.1314], ["N", 0.5, 0.8333, 0.1314], ["N", 0.5, 0.3333, 0.1314], ["N", 0.6667, 0.6667, 0.1314], ["N", 0.8333, 1.0, 0.1314], ["N", 0.6667, 0.1667, 0.1314], ["N", 0.8333, 0.5, 0.1314], ["N", 0.0, 0.8333, 0.1314], ["N", 1.0, 0.3333, 0.1314], ["Ga", 0.1667, 0.6667, 0.1754], ["Ga", 0.3333, 1.0, 0.1754], ["Ga", 0.1667, 0.1667, 0.1754], ["Ga", 0.3333, 0.5, 0.1754], ["Ga", 0.5, 0.8333, 0.1754], ["Ga", 0.5, 0.3333, 0.1754], ["Ga", 0.6667, 0.6667, 0.1754], ["Ga", 0.8333, 1.0, 0.1754], ["Ga", 0.6667, 0.1667, 0.1754], ["Ga", 0.8333, 0.5, 0.1754], ["Ga", 0.0, 0.8333, 0.1754], ["Ga", 1.0, 0.3333, 0.1754], ["N", 0.0, 0.5, 0.1898], ["N", 0.1667, 0.8333, 0.1898], ["N", 0.0, 0.0, 0.1898], ["N", 0.1667, 0.3333, 0.1898], ["N", 0.3333, 0.6667, 0.1898], ["N", 0.3333, 0.1667, 0.1898], ["N", 0.5, 0.5, 0.1898], ["N", 0.6667, 0.8333, 0.1898], ["N", 0.5, 0.0, 0.1898], ["N", 0.6667, 0.3333, 0.1898], ["N", 0.8333, 0.6667, 0.1898], ["N", 0.8333, 0.1667, 0.1898], ["Ga", 0.0, 0.5, 0.2339], ["Ga", 0.1667, 0.8333, 0.2339], ["Ga", 0.0, 0.0, 0.2339], ["Ga", 0.1667, 0.3333, 0.2339], ["Ga", 0.3333, 0.6667, 0.2339], ["Ga", 0.3333, 0.1667, 0.2339], ["Ga", 0.5, 0.5, 0.2339], ["Ga", 0.6667, 0.8333, 0.2339], ["Ga", 0.5, 0.0, 0.2339], ["Ga", 0.6667, 0.3333, 0.2339], ["Ga", 0.8333, 0.6667, 0.2339], ["Ga", 0.8333, 0.1667, 0.2339], ["N", 0.1667, 0.6667, 0.2483], ["N", 0.3333, 1.0, 0.2483], ["N", 0.1667, 0.1667, 0.2483], ["N", 0.3333, 0.5, 0.2483], ["N", 0.5, 0.8333, 0.2483], ["N", 0.5, 0.3333, 0.2483], ["N", 0.6667, 0.6667, 0.2483], ["N", 0.8333, 1.0, 0.2483], ["N", 0.6667, 0.1667, 0.2483], ["N", 0.8333, 0.5, 0.2483], ["N", 0.0, 0.8333, 0.2483], ["N", 1.0, 0.3333, 0.2483], ["H", 0.3333, 1.0, 0.2713], ["H", 0.1667, 0.1667, 0.2713], ["H", 0.3333, 0.5, 0.2713], ["H", 0.5, 0.8333, 0.2713], ["H", 0.6667, 0.6667, 0.2713], ["H", 0.6667, 0.1667, 0.2713], ["H", 0.8333, 0.5, 0.2713], ["H", 0.0, 0.8333, 0.2713], ["H", 1.0, 0.3333, 0.2713], ["O", 0.4695, 0.6649, 0.9066], ["Hf", 0.5169, 0.9344, 0.8745], ["Hf", 0.3464, 0.0301, 0.9329], ["O", 0.4838, 0.0037, 0.6726], ["Hf", 0.6752, 0.5187, 0.9413], ["O", 0.525, 0.1555, 0.9031], ["O", 0.9792, 0.1645, 0.9085], ["Hf", 0.013, 0.9833, 0.8236], ["O", 0.6465, 0.8143, 0.6685], ["O", 0.3304, 0.4857, 0.8317], ["O", 0.1335, 0.5078, 0.9057], ["O", 0.0121, 0.8181, 0.7281], ["Hf", 0.5251, 0.5436, 0.803], ["N", 0.1783, 0.8446, 0.9564], ["Hf", 0.9927, 0.5133, 0.8706], ["N", 0.6847, 0.5623, 0.7786], ["O", 0.2533, 0.0279, 0.7323], ["Hf", 0.2357, 0.1917, 0.8791], ["O", 0.1684, 0.3556, 0.9569], ["O", 0.9883, 0.4923, 0.6759], ["O", 0.2374, 0.0258, 0.7888], ["N", 0.1805, 0.0076, 0.9037], ["Hf", 0.7362, 0.2003, 0.8075], ["Hf", 0.358, 0.5101, 0.9361], ["O", 0.4285, 0.2766, 0.8601], ["N", 0.5481, 0.7227, 0.7879], ["Hf", 0.3309, 0.8576, 0.6944], ["Hf", 0.9587, 0.1727, 0.7524], ["O", 0.6823, 0.3407, 0.674], ["O", 0.8217, 0.6378, 0.6736], ["N", 0.5487, 0.1415, 0.7846], ["Hf", 0.8138, 0.9717, 0.9327], ["O", 0.4327, 0.3121, 0.7934], ["O", 0.651, 0.2265, 0.7318], ["O", 0.122, 0.1963, 0.7876], ["O", 0.1463, 0.8364, 0.6757], ["Hf", 0.202, 0.8483, 0.7603], ["O", 0.6669, 0.6517, 0.7215], ["O", 0.8221, 0.4905, 0.7249], ["N", 0.6099, 0.8567, 0.7263], ["N", 0.9996, 0.3609, 0.7312], ["Hf", 0.6782, 0.1932, 0.9339], ["N", 0.6358, 0.5141, 0.8963], ["N", 0.8313, 0.3196, 0.8996], ["O", 0.0218, 0.6834, 0.7822], ["N", 0.732, 0.0262, 0.7833], ["O", 0.9484, 0.2843, 0.7889], ["Hf", 0.324, 0.344, 0.6987], ["Hf", 0.8037, 0.6844, 0.872], ["O", 0.1698, 0.3608, 0.6735], ["Hf", 0.5961, 0.026, 0.7497], ["O", 0.6953, 0.0177, 0.9038], ["N", 0.6508, 0.6458, 0.8404], ["Hf", 0.177, 0.8603, 0.8662], ["Hf", 0.5025, 0.6728, 0.7008], ["O", 0.0279, 0.7011, 0.9021], ["O", 0.8525, 0.682, 0.9586], ["O", 0.903, 0.9759, 0.7305], ["Hf", 0.0062, 0.4947, 0.7658], ["Hf", 0.6452, 0.4798, 0.699], ["O", 0.3348, 0.1621, 0.9589], ["Hf", 0.9799, 0.6601, 0.7023], ["Hf", 0.1698, 0.511, 0.7035], ["N", 0.8616, 0.8489, 0.7941], ["Hf", 0.2871, 0.1892, 0.7599], ["N", 0.3333, 0.5094, 0.7223], ["Hf", 0.1877, 0.6868, 0.9322], ["Hf", 0.0049, 0.3418, 0.9319], ["O", 0.1469, 0.1922, 0.7285], ["Hf", 0.8144, 0.3012, 0.7023], ["Hf", 0.7776, 0.9745, 0.6947], ["O", 0.9663, 0.3401, 0.8453], ["O", 0.2583, 0.148, 0.6754], ["Hf", 0.6176, 0.345, 0.7638], ["N", 0.4949, 0.4917, 0.6741], ["N", 0.9837, 0.8068, 0.8444], ["O", 0.8563, 0.9724, 0.8494], ["O", 0.6748, 0.855, 0.9605], ["N", 0.4679, 0.3333, 0.7308], ["N", 0.682, 0.0637, 0.8447], ["Hf", 0.8674, 0.1524, 0.8702], ["O", 0.0222, 0.5101, 0.9574], ["O", 0.8109, 0.407, 0.7861], ["Hf", 0.8584, 0.657, 0.8066], ["O", 0.2115, 0.054, 0.8439], ["O", 0.3187, 0.3906, 0.8969], ["O", 0.3908, 0.9049, 0.737], ["O", 0.6214, 0.2674, 0.8342], ["N", 0.6795, 0.3487, 0.9569], ["O", 0.8145, 0.1563, 0.6714], ["Hf", 0.3118, 0.692, 0.8202], ["Hf", 0.0905, 0.002, 0.7051], ["N", 0.138, 0.6586, 0.7296], ["N", 0.1647, 0.6728, 0.8503], ["O", 0.7876, 0.1215, 0.7253], ["O", 0.3138, 0.8265, 0.7926], ["O", 0.0903, 0.1981, 0.8509], ["N", 0.4886, 0.7703, 0.8498], ["O", 0.3203, 0.6566, 0.9583], ["O", 0.9804, 0.9845, 0.9581], ["O", 0.3269, 0.85, 0.9039], ["O", 0.9513, 0.9796, 0.6723], ["Hf", 0.6443, 0.3472, 0.8748], ["O", 0.3864, 0.9761, 0.8499], ["Hf", 0.4717, 0.5685, 0.8707], ["Hf", 0.715, 0.7848, 0.7573], ["Hf", 0.1214, 0.342, 0.8168], ["N", 0.8265, 0.523, 0.8537], ["O", 0.8368, 0.1712, 0.9573], ["O", 0.8448, 0.8319, 0.9075], ["Hf", 0.6781, 0.8782, 0.8205], ["Hf", 0.4139, 0.1375, 0.8214], ["N", 0.5062, 0.5073, 0.9599], ["Hf", 0.0168, 0.8515, 0.9326], ["N", 0.3332, 0.6882, 0.6769], ["O", 0.511, 0.0296, 0.9574], ["O", 0.1674, 0.5227, 0.7937]]}, "structure_after_r2scan": {"lattice_angstrom": [[9.567, 5.524, 0.0], [-9.567, 5.524, 0.0], [0.0, 0.0, 44.416]], "sites_fractional": [["Ga", 0.9938, 0.4955, 0.6328], ["Ga", 0.1587, 0.8304, 0.6319], ["Ga", 0.9918, 0.9969, 0.6306], ["Ga", 0.1627, 0.3336, 0.6319], ["Ga", 0.3323, 0.6678, 0.634], ["Ga", 0.3198, 0.1589, 0.6343], ["Ga", 0.4951, 0.4949, 0.6318], ["Ga", 0.6592, 0.8258, 0.6275], ["Ga", 0.4962, 0.9988, 0.6311], ["Ga", 0.6631, 0.3282, 0.632], ["Ga", 0.8269, 0.6599, 0.632], ["Ga", 0.8277, 0.163, 0.6294], ["N", 0.1616, 0.664, 0.6188], ["N", 0.3252, 0.997, 0.6181], ["N", 0.1589, 0.1648, 0.6174], ["N", 0.3306, 0.5008, 0.6175], ["N", 0.4939, 0.8315, 0.6163], ["N", 0.492, 0.3238, 0.6186], ["N", 0.6628, 0.6591, 0.6162], ["N", 0.8271, 0.9963, 0.6158], ["N", 0.6616, 0.1637, 0.6165], ["N", 0.8297, 0.4954, 0.6171], ["N", 0.9933, 0.8294, 0.6177], ["N", 0.9959, 0.3318, 0.6174], ["Ga", 0.1663, 0.6662, 0.5741], ["Ga", 0.3321, 0.0003, 0.5738], ["Ga", 0.1663, 0.167, 0.5736], ["Ga", 0.3333, 0.5008, 0.5738], ["Ga", 0.4981, 0.8329, 0.5729], ["Ga", 0.4986, 0.3315, 0.5742], ["Ga", 0.6664, 0.6648, 0.5728], ["Ga", 0.8331, 1.0, 0.5724], ["Ga", 0.6657, 0.1665, 0.573], ["Ga", 0.8331, 0.4994, 0.5735], ["Ga", 0.999, 0.8325, 0.5735], ["Ga", 0.0002, 0.3339, 0.5734], ["N", 0.0, 0.5, 0.5588], ["N", 0.1667, 0.8333, 0.5588], ["N", 0.0, 0.0, 0.5588], ["N", 0.1667, 0.3333, 0.5588], ["N", 0.3333, 0.6667, 0.5588], ["N", 0.3333, 0.1667, 0.5588], ["N", 0.5, 0.5, 0.5588], ["N", 0.6667, 0.8333, 0.5588], ["N", 0.5, 0.0, 0.5588], ["N", 0.6667, 0.3333, 0.5588], ["N", 0.8333, 0.6667, 0.5588], ["N", 0.8333, 0.1667, 0.5588], ["Ga", 0.0, 0.5, 0.5148], ["Ga", 0.1667, 0.8333, 0.5148], ["Ga", 0.0, 0.0, 0.5148], ["Ga", 0.1667, 0.3333, 0.5148], ["Ga", 0.3333, 0.6667, 0.5148], ["Ga", 0.3333, 0.1667, 0.5148], ["Ga", 0.5, 0.5, 0.5148], ["Ga", 0.6667, 0.8333, 0.5148], ["Ga", 0.5, 0.0, 0.5148], ["Ga", 0.6667, 0.3333, 0.5148], ["Ga", 0.8333, 0.6667, 0.5148], ["Ga", 0.8333, 0.1667, 0.5148], ["N", 0.1667, 0.6667, 0.5003], ["N", 0.3333, 1.0, 0.5003], ["N", 0.1667, 0.1667, 0.5003], ["N", 0.3333, 0.5, 0.5003], ["N", 0.5, 0.8333, 0.5003], ["N", 0.5, 0.3333, 0.5003], ["N", 0.6667, 0.6667, 0.5003], ["N", 0.8333, 1.0, 0.5003], ["N", 0.6667, 0.1667, 0.5003], ["N", 0.8333, 0.5, 0.5003], ["N", 0.0, 0.8333, 0.5003], ["N", 1.0, 0.3333, 0.5003], ["Ga", 0.1667, 0.6667, 0.4563], ["Ga", 0.3333, 1.0, 0.4563], ["Ga", 0.1667, 0.1667, 0.4563], ["Ga", 0.3333, 0.5, 0.4563], ["Ga", 0.5, 0.8333, 0.4563], ["Ga", 0.5, 0.3333, 0.4563], ["Ga", 0.6667, 0.6667, 0.4563], ["Ga", 0.8333, 1.0, 0.4563], ["Ga", 0.6667, 0.1667, 0.4563], ["Ga", 0.8333, 0.5, 0.4563], ["Ga", 0.0, 0.8333, 0.4563], ["Ga", 1.0, 0.3333, 0.4563], ["N", 0.0, 0.5, 0.4419], ["N", 0.1667, 0.8333, 0.4419], ["N", 0.0, 0.0, 0.4419], ["N", 0.1667, 0.3333, 0.4419], ["N", 0.3333, 0.6667, 0.4419], ["N", 0.3333, 0.1667, 0.4419], ["N", 0.5, 0.5, 0.4419], ["N", 0.6667, 0.8333, 0.4419], ["N", 0.5, 0.0, 0.4419], ["N", 0.6667, 0.3333, 0.4419], ["N", 0.8333, 0.6667, 0.4419], ["N", 0.8333, 0.1667, 0.4419], ["Ga", 0.0, 0.5, 0.3978], ["Ga", 0.1667, 0.8333, 0.3978], ["Ga", 0.0, 0.0, 0.3978], ["Ga", 0.1667, 0.3333, 0.3978], ["Ga", 0.3333, 0.6667, 0.3978], ["Ga", 0.3333, 0.1667, 0.3978], ["Ga", 0.5, 0.5, 0.3978], ["Ga", 0.6667, 0.8333, 0.3978], ["Ga", 0.5, 0.0, 0.3978], ["Ga", 0.6667, 0.3333, 0.3978], ["Ga", 0.8333, 0.6667, 0.3978], ["Ga", 0.8333, 0.1667, 0.3978], ["N", 0.1667, 0.6667, 0.3834], ["N", 0.3333, 1.0, 0.3834], ["N", 0.1667, 0.1667, 0.3834], ["N", 0.3333, 0.5, 0.3834], ["N", 0.5, 0.8333, 0.3834], ["N", 0.5, 0.3333, 0.3834], ["N", 0.6667, 0.6667, 0.3834], ["N", 0.8333, 1.0, 0.3834], ["N", 0.6667, 0.1667, 0.3834], ["N", 0.8333, 0.5, 0.3834], ["N", 0.0, 0.8333, 0.3834], ["N", 1.0, 0.3333, 0.3834], ["H", 0.3333, 1.0, 0.3604], ["H", 0.1667, 0.1667, 0.3604], ["H", 0.3333, 0.5, 0.3604], ["H", 0.5, 0.8333, 0.3604], ["H", 0.6667, 0.6667, 0.3604], ["H", 0.6667, 0.1667, 0.3604], ["H", 0.8333, 0.5, 0.3604], ["H", 0.0, 0.8333, 0.3604], ["H", 1.0, 0.3333, 0.3604], ["Ga", 0.0052, 0.5054, 0.999], ["Ga", 0.1759, 0.839, 0.9993], ["Ga", 0.0052, 0.0031, 0.0003], ["Ga", 0.1721, 0.3375, 0.9996], ["Ga", 0.3373, 0.6688, 0.0007], ["Ga", 0.3406, 0.172, 0.9996], ["Ga", 0.5059, 0.5023, 0.0014], ["Ga", 0.6704, 0.8349, 0.0006], ["Ga", 0.5062, 0.0045, 0.9997], ["Ga", 0.6712, 0.3374, 0.9991], ["Ga", 0.8437, 0.6741, 0.001], ["Ga", 0.838, 0.1688, 0.0013], ["N", 0.1712, 0.6702, 0.0143], ["N", 0.3401, 0.0042, 0.0146], ["N", 0.1713, 0.1708, 0.0136], ["N", 0.3373, 0.5026, 0.0148], ["N", 0.5033, 0.8362, 0.014], ["N", 0.5053, 0.3354, 0.0153], ["N", 0.6746, 0.6712, 0.015], ["N", 0.8391, 0.0036, 0.0148], ["N", 0.6725, 0.1706, 0.0143], ["N", 0.8397, 0.5045, 0.0143], ["N", 0.0092, 0.8394, 0.0146], ["N", 0.0047, 0.3373, 0.0138], ["Ga", 0.1669, 0.6672, 0.0582], ["Ga", 0.3341, 0.0005, 0.0582], ["Ga", 0.1675, 0.1674, 0.058], ["Ga", 0.3336, 0.5002, 0.0586], ["Ga", 0.5002, 0.834, 0.0582], ["Ga", 0.5007, 0.3331, 0.0585], ["Ga", 0.6678, 0.6673, 0.0586], ["Ga", 0.8342, 0.0005, 0.0586], ["Ga", 0.667, 0.1674, 0.0583], ["Ga", 0.834, 0.5003, 0.0582], ["Ga", 0.0014, 0.8341, 0.0585], ["Ga", 0.0008, 0.3343, 0.0581], ["N", 0.0, 0.5, 0.0729], ["N", 0.1667, 0.8333, 0.0729], ["N", 0.0, 0.0, 0.0729], ["N", 0.1667, 0.3333, 0.0729], ["N", 0.3333, 0.6667, 0.0729], ["N", 0.3333, 0.1667, 0.0729], ["N", 0.5, 0.5, 0.0729], ["N", 0.6667, 0.8333, 0.0729], ["N", 0.5, 0.0, 0.0729], ["N", 0.6667, 0.3333, 0.0729], ["N", 0.8333, 0.6667, 0.0729], ["N", 0.8333, 0.1667, 0.0729], ["Ga", 0.0, 0.5, 0.1169], ["Ga", 0.1667, 0.8333, 0.1169], ["Ga", 0.0, 0.0, 0.1169], ["Ga", 0.1667, 0.3333, 0.1169], ["Ga", 0.3333, 0.6667, 0.1169], ["Ga", 0.3333, 0.1667, 0.1169], ["Ga", 0.5, 0.5, 0.1169], ["Ga", 0.6667, 0.8333, 0.1169], ["Ga", 0.5, 0.0, 0.1169], ["Ga", 0.6667, 0.3333, 0.1169], ["Ga", 0.8333, 0.6667, 0.1169], ["Ga", 0.8333, 0.1667, 0.1169], ["N", 0.1667, 0.6667, 0.1314], ["N", 0.3333, 1.0, 0.1314], ["N", 0.1667, 0.1667, 0.1314], ["N", 0.3333, 0.5, 0.1314], ["N", 0.5, 0.8333, 0.1314], ["N", 0.5, 0.3333, 0.1314], ["N", 0.6667, 0.6667, 0.1314], ["N", 0.8333, 1.0, 0.1314], ["N", 0.6667, 0.1667, 0.1314], ["N", 0.8333, 0.5, 0.1314], ["N", 0.0, 0.8333, 0.1314], ["N", 1.0, 0.3333, 0.1314], ["Ga", 0.1667, 0.6667, 0.1754], ["Ga", 0.3333, 1.0, 0.1754], ["Ga", 0.1667, 0.1667, 0.1754], ["Ga", 0.3333, 0.5, 0.1754], ["Ga", 0.5, 0.8333, 0.1754], ["Ga", 0.5, 0.3333, 0.1754], ["Ga", 0.6667, 0.6667, 0.1754], ["Ga", 0.8333, 1.0, 0.1754], ["Ga", 0.6667, 0.1667, 0.1754], ["Ga", 0.8333, 0.5, 0.1754], ["Ga", 0.0, 0.8333, 0.1754], ["Ga", 1.0, 0.3333, 0.1754], ["N", 0.0, 0.5, 0.1898], ["N", 0.1667, 0.8333, 0.1898], ["N", 0.0, 0.0, 0.1898], ["N", 0.1667, 0.3333, 0.1898], ["N", 0.3333, 0.6667, 0.1898], ["N", 0.3333, 0.1667, 0.1898], ["N", 0.5, 0.5, 0.1898], ["N", 0.6667, 0.8333, 0.1898], ["N", 0.5, 0.0, 0.1898], ["N", 0.6667, 0.3333, 0.1898], ["N", 0.8333, 0.6667, 0.1898], ["N", 0.8333, 0.1667, 0.1898], ["Ga", 0.0, 0.5, 0.2339], ["Ga", 0.1667, 0.8333, 0.2339], ["Ga", 0.0, 0.0, 0.2339], ["Ga", 0.1667, 0.3333, 0.2339], ["Ga", 0.3333, 0.6667, 0.2339], ["Ga", 0.3333, 0.1667, 0.2339], ["Ga", 0.5, 0.5, 0.2339], ["Ga", 0.6667, 0.8333, 0.2339], ["Ga", 0.5, 0.0, 0.2339], ["Ga", 0.6667, 0.3333, 0.2339], ["Ga", 0.8333, 0.6667, 0.2339], ["Ga", 0.8333, 0.1667, 0.2339], ["N", 0.1667, 0.6667, 0.2483], ["N", 0.3333, 1.0, 0.2483], ["N", 0.1667, 0.1667, 0.2483], ["N", 0.3333, 0.5, 0.2483], ["N", 0.5, 0.8333, 0.2483], ["N", 0.5, 0.3333, 0.2483], ["N", 0.6667, 0.6667, 0.2483], ["N", 0.8333, 1.0, 0.2483], ["N", 0.6667, 0.1667, 0.2483], ["N", 0.8333, 0.5, 0.2483], ["N", 0.0, 0.8333, 0.2483], ["N", 1.0, 0.3333, 0.2483], ["H", 0.3333, 1.0, 0.2713], ["H", 0.1667, 0.1667, 0.2713], ["H", 0.3333, 0.5, 0.2713], ["H", 0.5, 0.8333, 0.2713], ["H", 0.6667, 0.6667, 0.2713], ["H", 0.6667, 0.1667, 0.2713], ["H", 0.8333, 0.5, 0.2713], ["H", 0.0, 0.8333, 0.2713], ["H", 1.0, 0.3333, 0.2713], ["O", 0.4784, 0.6615, 0.9066], ["Hf", 0.5335, 0.93, 0.8741], ["Hf", 0.3595, 0.0309, 0.9329], ["O", 0.4797, 0.9969, 0.672], ["Hf", 0.6846, 0.5218, 0.9408], ["O", 0.5366, 0.1552, 0.9034], ["O", 0.9903, 0.1652, 0.9091], ["Hf", 0.0344, 0.9819, 0.8226], ["O", 0.6523, 0.8109, 0.6684], ["O", 0.3496, 0.4842, 0.8321], ["O", 0.1474, 0.5067, 0.9063], ["O", 0.007, 0.8075, 0.7283], ["Hf", 0.543, 0.5414, 0.8026], ["N", 0.1893, 0.8443, 0.9562], ["Hf", 0.0096, 0.5117, 0.8703], ["N", 0.7023, 0.561, 0.778], ["O", 0.2582, 0.0128, 0.7318], ["Hf", 0.2547, 0.192, 0.8786], ["O", 0.1761, 0.3551, 0.9572], ["O", 0.9933, 0.4876, 0.6757], ["O", 0.2554, 0.0202, 0.7891], ["N", 0.1952, 0.0068, 0.9034], ["Hf", 0.7537, 0.1967, 0.8072], ["Hf", 0.3646, 0.5071, 0.9356], ["O", 0.4483, 0.2801, 0.8596], ["N", 0.5681, 0.7213, 0.7872], ["Hf", 0.3316, 0.8537, 0.6952], ["Hf", 0.9665, 0.1658, 0.7534], ["O", 0.6881, 0.3343, 0.6735], ["O", 0.8272, 0.6317, 0.6733], ["N", 0.5664, 0.1398, 0.7847], ["Hf", 0.8264, 0.9731, 0.9326], ["O", 0.4505, 0.3087, 0.7926], ["O", 0.6566, 0.216, 0.7311], ["O", 0.1398, 0.1926, 0.7881], ["O", 0.1457, 0.8299, 0.6758], ["Hf", 0.2196, 0.8421, 0.7617], ["O", 0.6718, 0.6426, 0.7211], ["O", 0.8214, 0.4802, 0.7248], ["N", 0.625, 0.8527, 0.7262], ["N", 0.0066, 0.3551, 0.7315], ["Hf", 0.6882, 0.1946, 0.934], ["N", 0.6512, 0.518, 0.8954], ["N", 0.8423, 0.3221, 0.9003], ["O", 0.0408, 0.6787, 0.7831], ["N", 0.7573, 0.0281, 0.7824], ["O", 0.9684, 0.2847, 0.7897], ["Hf", 0.3263, 0.336, 0.6989], ["Hf", 0.824, 0.6878, 0.8714], ["O", 0.174, 0.3545, 0.6733], ["Hf", 0.6097, 0.0191, 0.7498], ["O", 0.7094, 0.0167, 0.9034], ["N", 0.6732, 0.6498, 0.8393], ["Hf", 0.1955, 0.8596, 0.8659], ["Hf", 0.5095, 0.6689, 0.7012], ["O", 0.0428, 0.7025, 0.9019], ["O", 0.8616, 0.6826, 0.9585], ["O", 0.9139, 0.9729, 0.73], ["Hf", 0.0232, 0.4902, 0.7668], ["Hf", 0.6471, 0.4706, 0.6988], ["O", 0.3447, 0.1614, 0.9589], ["Hf", 0.9812, 0.6522, 0.7032], ["Hf", 0.1757, 0.5061, 0.7034], ["N", 0.8833, 0.848, 0.7933], ["Hf", 0.3006, 0.18, 0.7595], ["N", 0.3394, 0.5049, 0.7221], ["Hf", 0.2001, 0.6879, 0.9317], ["Hf", 0.0128, 0.3425, 0.9318], ["O", 0.1589, 0.1843, 0.7292], ["Hf", 0.8205, 0.2947, 0.7024], ["Hf", 0.7872, 0.9712, 0.6946], ["O", 0.9845, 0.3375, 0.8461], ["O", 0.2634, 0.1427, 0.675], ["Hf", 0.6336, 0.342, 0.7632], ["N", 0.4984, 0.4853, 0.6742], ["N", 0.0038, 0.8053, 0.8437], ["O", 0.8782, 0.9721, 0.8485], ["O", 0.686, 0.8559, 0.9602], ["N", 0.4766, 0.3255, 0.7301], ["N", 0.6996, 0.0571, 0.8442], ["Hf", 0.8842, 0.1462, 0.8695], ["O", 0.0312, 0.5108, 0.9574], ["O", 0.8267, 0.4035, 0.7861], ["Hf", 0.8747, 0.6539, 0.8063], ["O", 0.2322, 0.0538, 0.844], ["O", 0.3339, 0.3894, 0.8968], ["O", 0.4044, 0.8988, 0.7369], ["O", 0.6403, 0.2599, 0.8354], ["N", 0.6882, 0.3514, 0.9566], ["O", 0.817, 0.1505, 0.671], ["Hf", 0.3305, 0.6878, 0.8205], ["Hf", 0.0944, 0.9916, 0.7055], ["N", 0.1458, 0.6558, 0.7294], ["N", 0.1822, 0.6706, 0.8502], ["O", 0.7995, 0.1176, 0.725], ["O", 0.337, 0.8231, 0.7925], ["O", 0.1086, 0.1966, 0.851], ["N", 0.5091, 0.7669, 0.8497], ["O", 0.3292, 0.6554, 0.9583], ["O", 0.9925, 0.985, 0.9581], ["O", 0.3413, 0.8502, 0.9042], ["O", 0.9598, 0.9776, 0.672], ["Hf", 0.6649, 0.3493, 0.8748], ["O", 0.4037, 0.971, 0.8491], ["Hf", 0.4907, 0.5679, 0.871], ["Hf", 0.7342, 0.7803, 0.7564], ["Hf", 0.1405, 0.3391, 0.8171], ["N", 0.8434, 0.5222, 0.8536], ["O", 0.8452, 0.1713, 0.9577], ["O", 0.8596, 0.8349, 0.9072], ["Hf", 0.6982, 0.8733, 0.8202], ["Hf", 0.4341, 0.1385, 0.8219], ["N", 0.5141, 0.5062, 0.9595], ["Hf", 0.0306, 0.8545, 0.9318], ["N", 0.3374, 0.6859, 0.6772], ["O", 0.5218, 0.03, 0.9579], ["O", 0.1879, 0.5198, 0.7937]]}, "definitions": "The barrier for holes is the channel's valence edge less the insulator's, and that for electrons is the insulator's conduction edge less the channel's. By our own rule, the glass's valence edge passes over one filled level for every 20 anions, which in oxides usually puts it 0.2 to 0.7 eV under the highest, and with nitrogen can put it further. Its conduction edge passes over up to as many empty levels that are spread over fewer than ten atoms.", "notes_on_the_results": {"known_limit": "Against 12 measured cases on GaN and SiC, ten of this method's conduction edges were within about 0.8 eV, as often high as low. MgO's was about 3 eV too low, and that of an oxide of Al and Ti 1.5 eV too high. So a change in the barrier for electrons between insulators was no better than predicting none. "}, "run_times": ["r²SCAN and HSE06 on the channel's crystal (4 atoms): 11 s on 16 vCPUs (Intel Xeon).", "melt, quench and vibrations of the glass with PET-MAD, 6 runs (104 atoms): 945 to 2,884 s each on 4 vCPUs (AMD EPYC, Intel Xeon).", "r²SCAN relaxation of the glass in the DFT code, 6 runs (104 atoms): 218 to 362 s each on 16 vCPUs (AMD EPYC, Intel Xeon).", "levels of the glass in the DFT code, once with HSE06 and twice with dielectric-dependent PBE0, 6 runs (104 atoms): 527 to 971 s each on 16 vCPUs (AMD EPYC, Intel Xeon).", "melt and quench of the insulator on the channel with PET-MAD, 10 runs (285 atoms): 756 to 2,100 s each on 16 vCPUs (AMD EPYC, Intel Xeon).", "r²SCAN relaxation of the stack in the DFT code, 10 runs (375 atoms): 430 to 848 s each on 16 vCPUs (AMD EPYC, Intel Xeon)."]}